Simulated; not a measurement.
{"subject": "A step of wet etching: the Si–H bond of Si(OH)₂F–H, attacked in water by F⁻, with 3 further water molecules", "context": "The molecule can be a dissolved product of etching. The etchant is met in ammonium fluoride and buffered HF. Clusters and etchants are crossed systematically, so this needn't be a workable etch, and one step's rate isn't a film's etch rate.", "cluster_smiles": "O[Si:1](O)(F)[H:2]", "etchant_smiles": "[F-:3]", "numbered_atoms": "1 is the centre, 2 leaves it, and 3 or an atom like it attacks. Protons on N, O, S and halogens are free to move, so the names are of the starting forms.", "total_charge": -1, "method": {"search": "A learned potential (OrbMol-v2), with a correction for the solvent that we fitted to DFT, searched at random for the complexes, intermediates and saddles, with protons passing directly or by way of the other molecules. It kept only paths on which the named etchant breaks the named bond, though a water may bind the centre too, and which leave the cluster's other bonds whole. So an attack by another of the molecules, on another bond or on a capping group may be faster. Most of that search ran on a quicker network that we taught to copy the potential, which then refined the lowest. All structures are closed shells, so no path by way of radicals, or of the solid's own electrons and holes, was searched.", "structures_and_vibrations": "B3LYP-D4 in PySCF, in a C-PCM continuum of water with SMD's radii (but at least 2 Å for metals), then converged the lowest candidates, followed each saddle downhill to both its ends by relaxations in short steps, and gave the vibrations, by differences of its forces. Its basis is def2-SVP on H to F, and def2-TZVP on heavier atoms without the main groups' f functions, with diffuse functions on N, chalcogens and halogens. Every structure, vibration and energy here is from DFT or beyond. ", "energies": "Final energies are single points by PySCF, in the def2-TZVPD basis with density fitting, in SMD's continuum of water at 25 °C, with SMD18's radii for Br and I and at least 2 Å for each metal. Elements past Kr have def2's scalar-relativistic core potentials, and there is no other relativity, no spin–orbit coupling and no counterpoise correction. The second continuum is C-PCM, with 1.2 times the van der Waals radii (1.32 Å for H, and at least 2.4 Å for metals) and no surface tensions. The values in a vacuum are on the same structures. There most ions with two or more negative charges don't bind their last electrons, which only the basis holds in. CCSD(T) is a composite estimate of its basis limit in a vacuum, with ωB97M-V's solvation energy added: Hartree–Fock in quadruple zeta, MP2's correlation extrapolated from triple and quadruple zeta (both by PySCF), and Psi4's DLPNO-CCSD(T) less its local MP2 in triple zeta, with its normal cut-offs, but for a tight one on pairs and looser ones on triples. The bases are jun-cc-pV(n+d)Z for H, B to F and Al to Cl, cc-pwCVnZ for the d block, and aug-cc-pwCVnZ less its highest diffuse shell for the heavier p block, with core potentials from Cu on. The d block's outer cores and the heavier p block's d shells are correlated, and other cores are frozen. On 14 small reactions of ours, the local approximation was 0.014 eV (0.6% of their mean size) from canonical CCSD(T) on average, and at most 0.04 eV (3%), and bound every complex a little too weakly.", "charges_and_bond_orders": "Charges, Wiberg's bond orders (both in intrinsic atomic orbitals) and frontier levels are ωB97M-V's in SMD. Atoms are numbered by their lines in that point's own structure, and angles are in degrees.", "free_energies": "A free energy adds to each method's energy the zero-point and thermal terms of a rigid rotor and harmonic oscillator, with Grimme's free-rotor entropy for soft modes, at 1 mol/L. Each state is the lowest arrangement that was found for it, with no symmetry number or entropy of conformers, so values are for one bond. Changes of conformer and of hydrogen bonds, the moves of protons away from an intermediate's centre or within the reactants' and products' complexes, and a metal's uptake of water are all taken to be fast.", "barriers_and_rates": "The barrier is the largest rise in free energy along the path, from the separate reactants, their complex, or any intermediate that is reached before that rise's top. B3LYP-D4, with estimated thermal terms, judges which minima off the path are so reached. But where such a minimum seemed deep enough to raise the barrier, and its way in lay within about 30 kJ/mol of that top, ωB97M-V at 25 °C settles it for all methods. Every method's barrier is along the path that is lowest by ωB97M-V, which needn't be its own lowest. Rates are Eyring's, with no tunnelling or recrossing. The continuum is that of pure water at 25 °C at every temperature, which is a rough stand-in for a hot or concentrated bath, and its own entropy is counted in the energy. Bringing molecules together costs a gas's entropy here, so a barrier from the separate reactants probably grows too fast with temperature, by roughly 15 kJ/mol in 100 K, and these rates give no reliable activation energy."}, "known_errors": "These calculations missed their check against measurements, in every method. On 31 measured rates of molecules in water, ωB97M-V's barriers are 13 kJ/mol (17%) off on average, which is over a hundredfold in rate. It orders 49 of 53 clearly different pairs of molecules' rates rightly, but its differences are about as far off as the measured ones are large. Against 19 etch rates of Si, Ge and their compounds, each taken as one site's barrier, it's 27 kJ/mol (30%) off, and orders only 16 of 21 clear pairs rightly, so it doesn't predict selectivities. Its 22 activation energies are 30 kJ/mol (51%) too low on average. No molecule tested an oxidation, fluoride's attack on Si, or any bond of Si or Ge but Si–O, and nothing tested HfO₂, ZrO₂, a low-k film or any III–V compound but AlN. For Si–Si and Si–H bonds, ωB97M-V's barriers are 4 kJ/mol (5%) off on average against five etch rates of silicon, in baths with no oxidant. In our own tests, three new searches in place of the one, with an earlier and less thorough way of following them up, moved 102 barriers by 4 kJ/mol (6%) on average, 13 of them by over 10, and by at most 26. Converging and vibrating the structures again in a triple-zeta basis on every atom moved 21 smaller cases' barriers by 1.2 kJ/mol (1.4%) on average, and by at most 4. The forces leave out the grid's response. Adding it, on a finer grid, moved 34 structures' free energies by 0.3 kJ/mol on average (0.4% of a typical barrier), and by at most 3.", "separate_reactants": {"about": "The zero of every level is the cluster alone at 1 mol/L, and the etchant together with its waters at 1 mol/L, each in the continuum.", "cluster": {"centre": "Si2", "centre's_charge": 1.76, "centre's_neighbours": [{"atoms": "Si2–H6", "group": "H, which leaves", "length_ang": 1.46, "bond_order": 0.87, "charge": -0.2}, {"atoms": "Si2–O1", "group": "OH", "length_ang": 1.628, "bond_order": 0.79, "charge": -0.91, "hydrogen_bonds_accepted": 0, "angle_from_the_leaving_atom": 108}, {"atoms": "Si2–O3", "group": "OH", "length_ang": 1.628, "bond_order": 0.79, "charge": -0.91, "hydrogen_bonds_accepted": 0, "angle_from_the_leaving_atom": 108}, {"atoms": "Si2–F4", "group": "F", "length_ang": 1.62, "bond_order": 0.61, "charge": -0.59, "hydrogen_bonds_accepted": 0, "angle_from_the_leaving_atom": 109}], "highest_filled_eV": -11.949, "lowest_empty_eV": 0.835}, "etchant_with_its_waters": {"molecules": "F⁻ + 3 H₂O", "highest_filled_eV": -11.043, "imaginary_modes_counted_as_real_per_cm": ["44i"]}}, "mechanism": "associative: the centre takes a new group, and the bond breaks afterwards", "lowest_path_found": [{"point": "the reactants' complex", "molecules": "SiH₃O₂F + F⁻ + 3 H₂O", "free_energy_at_25_C_kJ_per_mol": {"ωB97M-V": 11.1, "PBE0-D3(BJ)": 4.8, "r²SCAN-D4": -0.6, "LC-ωPBE-D3(BJ)": 14.7, "CCSD(T)": 15.5, "ωB97M-V in C-PCM": 4.1}, "energy_without_thermal_terms_by_ωB97M-V_kJ_per_mol": -63.9, "centre": "Si2", "centre's_charge": 1.71, "centre's_neighbours": [{"atoms": "Si2–H5", "group": "H, which leaves", "length_ang": 1.466, "bond_order": 0.86, "charge": -0.21}, {"atoms": "Si2–O1", "group": "OH", "length_ang": 1.622, "bond_order": 0.81, "charge": -0.95, "hydrogen_bonds_accepted": 0, "angle_from_the_leaving_atom": 109}, {"atoms": "Si2–O3", "group": "OH", "length_ang": 1.615, "bond_order": 0.83, "charge": -0.96, "hydrogen_bonds_accepted": 0, "angle_from_the_leaving_atom": 109}, {"atoms": "Si2–F4", "group": "F", "length_ang": 1.633, "bond_order": 0.59, "charge": -0.6, "hydrogen_bonds_accepted": 0, "angle_from_the_leaving_atom": 106}]}, {"point": "saddle 1", "what": "Between the two ends of its descents, Si2–F6 forms.", "unstable_mode_per_cm": "137i", "that_mode_mostly_changes": ["Si2–F6"], "free_energy_at_25_C_kJ_per_mol": {"ωB97M-V": 16.3, "PBE0-D3(BJ)": 20.1, "r²SCAN-D4": 11.4, "LC-ωPBE-D3(BJ)": 24.2, "CCSD(T)": 20.3, "ωB97M-V in C-PCM": 13.9}, "energy_without_thermal_terms_by_ωB97M-V_kJ_per_mol": -52.2, "centre": "Si2", "centre's_charge": 1.72, "centre's_neighbours": [{"atoms": "Si2–H5", "group": "H, which leaves", "length_ang": 1.465, "bond_order": 0.82, "charge": -0.25}, {"atoms": "Si2–O1", "group": "OH", "length_ang": 1.642, "bond_order": 0.76, "charge": -0.93, "hydrogen_bonds_accepted": 0, "angle_from_the_leaving_atom": 118}, {"atoms": "Si2–O3", "group": "OH", "length_ang": 1.642, "bond_order": 0.76, "charge": -0.93, "hydrogen_bonds_accepted": 0, "angle_from_the_leaving_atom": 118}, {"atoms": "Si2–F4", "group": "F", "length_ang": 1.655, "bond_order": 0.55, "charge": -0.64, "hydrogen_bonds_accepted": 0, "angle_from_the_leaving_atom": 99}, {"atoms": "Si2–F6", "group": "F", "length_ang": 2.279, "bond_order": 0.19, "charge": -0.64, "hydrogen_bonds_accepted": 3, "angle_from_the_leaving_atom": 77}], "other_imaginary_modes_counted_as_real_per_cm": ["18i"]}, {"point": "intermediate 1", "what": "an adduct", "molecules": "SiH₃O₂F₂⁻ + 3 H₂O", "free_energy_at_25_C_kJ_per_mol": {"ωB97M-V": -0.5, "PBE0-D3(BJ)": 3.3, "r²SCAN-D4": -3.3, "LC-ωPBE-D3(BJ)": 8.0, "CCSD(T)": 0.5, "ωB97M-V in C-PCM": -6.5}, "energy_without_thermal_terms_by_ωB97M-V_kJ_per_mol": -80.2, "centre": "Si2", "centre's_charge": 1.72, "centre's_neighbours": [{"atoms": "Si2–H5", "group": "H, which leaves", "length_ang": 1.479, "bond_order": 0.81, "charge": -0.26}, {"atoms": "Si2–O1", "group": "OH", "length_ang": 1.686, "bond_order": 0.68, "charge": -0.89, "hydrogen_bonds_accepted": 1, "angle_from_the_leaving_atom": 121}, {"atoms": "Si2–O3", "group": "OH", "length_ang": 1.689, "bond_order": 0.68, "charge": -0.89, "hydrogen_bonds_accepted": 1, "angle_from_the_leaving_atom": 120}, {"atoms": "Si2–F4", "group": "F", "length_ang": 1.744, "bond_order": 0.47, "charge": -0.68, "hydrogen_bonds_accepted": 0, "angle_from_the_leaving_atom": 90}, {"atoms": "Si2–F6", "group": "F", "length_ang": 1.733, "bond_order": 0.46, "charge": -0.64, "hydrogen_bonds_accepted": 1, "angle_from_the_leaving_atom": 90}]}, {"point": "saddle 2", "what": "Between the two ends of its descents, Si2–H5 breaks.", "unstable_mode_per_cm": "311i", "that_mode_mostly_changes": ["Si2–H5"], "free_energy_at_25_C_kJ_per_mol": {"ωB97M-V": 75.2, "PBE0-D3(BJ)": 68.0, "r²SCAN-D4": 56.9, "LC-ωPBE-D3(BJ)": 84.9, "CCSD(T)": 82.6, "ωB97M-V in C-PCM": 69.5}, "energy_without_thermal_terms_by_ωB97M-V_kJ_per_mol": 18.2, "centre": "Si2", "centre's_charge": 1.97, "centre's_neighbours": [{"atoms": "Si2–H5", "group": "H, which leaves", "length_ang": 2.449, "bond_order": 0.15, "charge": -0.45}, {"atoms": "Si2–O1", "group": "OH", "length_ang": 1.617, "bond_order": 0.8, "charge": -0.93, "hydrogen_bonds_accepted": 0, "angle_from_the_leaving_atom": 82}, {"atoms": "Si2–O3", "group": "OH", "length_ang": 1.617, "bond_order": 0.8, "charge": -0.93, "hydrogen_bonds_accepted": 0, "angle_from_the_leaving_atom": 82}, {"atoms": "Si2–F4", "group": "F", "length_ang": 1.612, "bond_order": 0.61, "charge": -0.59, "hydrogen_bonds_accepted": 0, "angle_from_the_leaving_atom": 76}, {"atoms": "Si2–F6", "group": "F", "length_ang": 1.625, "bond_order": 0.59, "charge": -0.61, "hydrogen_bonds_accepted": 0, "angle_from_the_leaving_atom": 175}]}, {"point": "intermediate 2", "what": "an intermediate with the bond broken and a new group on the centre", "molecules": "SiH₂O₂F₂ + H⁻ + 3 H₂O", "free_energy_at_25_C_kJ_per_mol": {"ωB97M-V": 61.8, "PBE0-D3(BJ)": 51.6, "r²SCAN-D4": 39.3, "LC-ωPBE-D3(BJ)": 70.3, "CCSD(T)": 67.6, "ωB97M-V in C-PCM": 52.2}, "energy_without_thermal_terms_by_ωB97M-V_kJ_per_mol": 7.0, "centre": "Si2", "centre's_charge": 2.05, "centre's_neighbours": [{"atoms": "Si2–H5", "group": "H, which leaves", "length_ang": 4.405, "bond_order": 0, "charge": -0.53}, {"atoms": "Si2–O1", "group": "OH", "length_ang": 1.6, "bond_order": 0.83, "charge": -0.95, "hydrogen_bonds_accepted": 0, "angle_from_the_leaving_atom": 63}, {"atoms": "Si2–O3", "group": "OH", "length_ang": 1.599, "bond_order": 0.83, "charge": -0.95, "hydrogen_bonds_accepted": 0, "angle_from_the_leaving_atom": 67}, {"atoms": "Si2–F4", "group": "F", "length_ang": 1.61, "bond_order": 0.62, "charge": -0.59, "hydrogen_bonds_accepted": 0, "angle_from_the_leaving_atom": 97}, {"atoms": "Si2–F6", "group": "F", "length_ang": 1.606, "bond_order": 0.62, "charge": -0.59, "hydrogen_bonds_accepted": 0, "angle_from_the_leaving_atom": 160}]}, {"point": "saddle 3", "what": "Between the two ends of its descents, H11 moves from O3 to O8 and H14 moves from O8 to H5.", "unstable_mode_per_cm": "1335i", "that_mode_mostly_changes": ["H5–H14", "O8–H14"], "free_energy_at_25_C_kJ_per_mol": {"ωB97M-V": 64.1, "PBE0-D3(BJ)": 51.1, "r²SCAN-D4": 34.1, "LC-ωPBE-D3(BJ)": 70.9, "CCSD(T)": 71.0, "ωB97M-V in C-PCM": 56.3}, "energy_without_thermal_terms_by_ωB97M-V_kJ_per_mol": 21.4, "centre": "Si2", "centre's_charge": 2.03, "centre's_neighbours": [{"atoms": "Si2–H5", "group": "H₂, which leaves", "length_ang": 4.326, "bond_order": 0, "charge": -0.4}, {"atoms": "Si2–O1", "group": "OH", "length_ang": 1.608, "bond_order": 0.81, "charge": -0.95, "hydrogen_bonds_accepted": 0, "angle_from_the_leaving_atom": 66}, {"atoms": "Si2–O3", "group": "OH", "length_ang": 1.587, "bond_order": 0.88, "charge": -0.99, "hydrogen_bonds_accepted": 0, "angle_from_the_leaving_atom": 63}, {"atoms": "Si2–F4", "group": "F", "length_ang": 1.613, "bond_order": 0.61, "charge": -0.6, "hydrogen_bonds_accepted": 0, "angle_from_the_leaving_atom": 98}, {"atoms": "Si2–F6", "group": "F", "length_ang": 1.61, "bond_order": 0.61, "charge": -0.59, "hydrogen_bonds_accepted": 0, "angle_from_the_leaving_atom": 160}], "other_changing_bonds": [{"atoms": "O3–H11", "length_ang": 1.079, "bond_order": 0.56}, {"atoms": "H5–H14", "length_ang": 1.044, "bond_order": 0.47}, {"atoms": "O8–H11", "length_ang": 1.391, "bond_order": 0.28}, {"atoms": "O8–H14", "length_ang": 1.212, "bond_order": 0.42}]}, {"point": "the products' complex", "molecules": "SiH₃O₃F₂⁻ + H₂ + 2 H₂O", "free_energy_at_25_C_kJ_per_mol": {"ωB97M-V": -88.3, "PBE0-D3(BJ)": -75.0, "r²SCAN-D4": -93.9, "LC-ωPBE-D3(BJ)": -78.5, "CCSD(T)": -89.3, "ωB97M-V in C-PCM": -97.6}, "energy_without_thermal_terms_by_ωB97M-V_kJ_per_mol": -138.5, "centre": "Si2", "centre's_charge": 1.95, "centre's_neighbours": [{"atoms": "Si2–H5", "group": "H₂, which leaves", "length_ang": 4.099, "bond_order": 0, "charge": 0.0}, {"atoms": "Si2–O1", "group": "OH", "length_ang": 1.675, "bond_order": 0.7, "charge": -0.93, "hydrogen_bonds_accepted": 0}, {"atoms": "Si2–O3", "group": "OH", "length_ang": 1.685, "bond_order": 0.67, "charge": -0.9, "hydrogen_bonds_accepted": 1}, {"atoms": "Si2–F4", "group": "F", "length_ang": 1.743, "bond_order": 0.47, "charge": -0.67, "hydrogen_bonds_accepted": 0}, {"atoms": "Si2–F6", "group": "F", "length_ang": 1.694, "bond_order": 0.49, "charge": -0.66, "hydrogen_bonds_accepted": 0}, {"atoms": "Si2–O7", "group": "OH", "length_ang": 1.688, "bond_order": 0.66, "charge": -0.89, "hydrogen_bonds_accepted": 1}], "imaginary_modes_counted_as_real_per_cm": ["49i"]}], "barrier": {"at_25_C_kJ_per_mol": {"ωB97M-V": 75.7, "PBE0-D3(BJ)": 68.0, "r²SCAN-D4": 60.1, "LC-ωPBE-D3(BJ)": 84.9, "CCSD(T)": 82.6, "ωB97M-V in C-PCM": 75.9}, "range_over_the_methods_kJ_per_mol": 24.8, "that_range_as_percent_of_ωB97M-V's_barrier": 33, "by_ωB97M-V_it_runs": "from intermediate 1 to saddle 2", "its_parts_by_ωB97M-V_kJ_per_mol": {"energy_in_a_vacuum": 97.1, "the_continuum": 1.3, "zero_point_energy": -18.9, "thermal_enthalpy": 0.5, "minus_T_times_entropy": -4.3}, "the_same_rise_by_the_structures'_B3LYP-D4_kJ_per_mol": 82.5}, "rates": [{"celsius": 25, "barrier_by_ωB97M-V_kJ_per_mol": 75.7, "log10_of_the_rate_per_second_with_1_mol_per_L_of_etchant": {"ωB97M-V": -0.5, "PBE0-D3(BJ)": 0.9, "r²SCAN-D4": 2.3, "LC-ωPBE-D3(BJ)": -2.1, "CCSD(T)": -1.7, "ωB97M-V in C-PCM": -0.5}, "log10_of_the_dilute_rate_constant_from_the_separate_reactants_by_ωB97M-V_L_per_mol_s": -0.4}, {"celsius": 80, "barrier_by_ωB97M-V_kJ_per_mol": 86.0, "log10_of_the_rate_per_second_with_1_mol_per_L_of_etchant": {"ωB97M-V": 0.1, "PBE0-D3(BJ)": 1.2, "r²SCAN-D4": 2.9, "LC-ωPBE-D3(BJ)": -1.3, "CCSD(T)": -0.9, "ωB97M-V in C-PCM": 1.0}}], "another_path": {"mechanism": "associative: the centre takes a new group, and the bond breaks afterwards", "points": ["the reactants' complex", "saddle 1", "intermediate 1", {"point": "saddle 4", "what": "Between the two ends of its descents, Si2–H5 breaks, H11 moves from O3 to O8 and H14 moves from O8 to H5.", "unstable_mode_per_cm": "774i", "that_mode_mostly_changes": ["O8–H14", "H5–H14"], "free_energy_at_25_C_kJ_per_mol": {"ωB97M-V": 90.6, "PBE0-D3(BJ)": 80.2, "r²SCAN-D4": 62.7, "LC-ωPBE-D3(BJ)": 97.6, "CCSD(T)": 96.8, "ωB97M-V in C-PCM": 78.5}, "energy_without_thermal_terms_by_ωB97M-V_kJ_per_mol": 22.6, "centre": "Si2", "centre's_charge": 1.92, "centre's_neighbours": [{"atoms": "Si2–H5", "group": "H₂, which leaves", "length_ang": 1.967, "bond_order": 0.24, "charge": -0.28}, {"atoms": "Si2–O1", "group": "OH", "length_ang": 1.63, "bond_order": 0.77, "charge": -0.94, "hydrogen_bonds_accepted": 0, "angle_from_the_leaving_atom": 85}, {"atoms": "Si2–O3", "group": "OH", "length_ang": 1.633, "bond_order": 0.78, "charge": -0.95, "hydrogen_bonds_accepted": 0, "angle_from_the_leaving_atom": 87}, {"atoms": "Si2–F4", "group": "F", "length_ang": 1.65, "bond_order": 0.56, "charge": -0.63, "hydrogen_bonds_accepted": 0, "angle_from_the_leaving_atom": 173}, {"atoms": "Si2–F6", "group": "F", "length_ang": 1.629, "bond_order": 0.59, "charge": -0.6, "hydrogen_bonds_accepted": 0, "angle_from_the_leaving_atom": 79}], "other_changing_bonds": [{"atoms": "H5–H14", "length_ang": 0.959, "bond_order": 0.51}, {"atoms": "O8–H14", "length_ang": 1.308, "bond_order": 0.35}]}, "the products' complex"], "barrier_at_25_C_kJ_per_mol": {"ωB97M-V": 91.0, "PBE0-D3(BJ)": 80.2, "r²SCAN-D4": 66.0, "LC-ωPBE-D3(BJ)": 97.6, "CCSD(T)": 96.8, "ωB97M-V in C-PCM": 85.0}}, "net_reaction": {"about": "That bond's reaction with the neutral reagent, between separate molecules in the continuum with no explicit water, each at 1 mol/L but for water, which is pure. Against eight measured equilibria, ωB97M-V's net reactions are 28 kJ/mol (109%) too favourable for the four in which HF replaces a borate's OH, and 6 (47%) off on average for the rest. Against the NBS tables (Wagman et al., J. Phys. Chem. Ref. Data 11, Suppl. 2, 1982), ωB97M-V in SMD hydrates a lone HF 14 kJ/mol (43%) too weakly, and a water 4 kJ/mol (16%) too strongly, which by itself makes the side with HF too high.", "smiles": "F + O[SiH](O)F >> O[Si](O)(F)F + [H][H]", "free_energy_at_25_C_kJ_per_mol": {"ωB97M-V": -115.5, "PBE0-D3(BJ)": -108.1, "r²SCAN-D4": -125.7, "LC-ωPBE-D3(BJ)": -110.0, "CCSD(T)": -116.6, "ωB97M-V in C-PCM": -120.5}, "energy_without_thermal_terms_by_ωB97M-V_kJ_per_mol": -111.8}, "starts_in_the_search": 8638, "series": ["Si–H, with OH or F on the centre, in which what changes is the number of F groups on the centre", "Si(OH)₂F–H with each etchant"], "structures_ang": {"the separate cluster": ["O -0.357 -1.376 -0.333", "Si -0.081 0.226 -0.416", "O -0.320 1.043 0.971", "F 1.457 0.446 -0.872", "H 0.109 -1.949 0.297", "H -0.956 0.791 -1.438", "H 0.148 0.819 1.791"], "the reactants' complex": ["O -0.129 -0.849 -1.964", "Si -1.623 -0.750 -1.340", "O -1.948 0.570 -0.468", "F -1.841 -2.054 -0.382", "H -2.597 -0.867 -2.430", "F -0.561 1.235 1.495", "O 1.571 2.131 0.291", "O 1.940 -0.541 -0.351", "O 0.515 -1.101 1.967", "H 0.681 -0.739 -1.376", "H -1.386 0.849 0.339", "H 0.731 1.864 0.758", "H 1.284 2.680 -0.454", "H 1.940 0.437 -0.217", "H 1.534 -0.875 0.485", "H 0.059 -0.224 1.850", "H -0.169 -1.766 1.796"], "saddle 1": ["O -0.025 1.256 1.773", "Si -1.192 1.091 0.629", "O -2.157 -0.236 0.692", "F -2.273 2.158 1.288", "H -0.991 1.743 -0.668", "F 0.299 -0.285 -0.408", "O -0.992 -2.537 -0.429", "O 2.256 -0.317 1.300", "O 1.069 0.735 -2.728", "H 0.811 0.749 1.682", "H -1.820 -1.092 0.348", "H -0.326 -1.808 -0.506", "H -0.630 -3.143 0.236", "H 3.005 0.211 0.985", "H 1.664 -0.423 0.515", "H 0.768 0.365 -1.862", "H 0.534 1.533 -2.847"], "intermediate 1": ["O -0.597 -1.965 0.151", "Si -0.810 -1.011 -1.222", "O 0.375 0.127 -1.614", "F -0.023 -2.207 -2.217", "H -2.034 -1.132 -2.042", "F -1.594 0.181 -0.238", "O -0.452 1.719 1.735", "O 0.323 -0.884 2.574", "O 1.634 2.025 -0.082", "H -0.140 -2.799 -0.034", "H 1.046 -0.225 -2.218", "H -0.992 1.230 1.081", "H 0.340 1.966 1.204", "H 0.009 -1.307 1.744", "H 0.114 0.063 2.428", "H 1.180 1.366 -0.663", "H 1.621 2.853 -0.586"], "saddle 2": ["O -1.406 1.194 -1.385", "Si -0.278 1.866 -0.443", "O 1.299 1.756 -0.779", "F -0.629 1.865 1.130", "H 0.062 -0.465 0.223", "F -0.534 3.439 -0.761", "O -0.433 -1.081 2.595", "O 2.374 -0.695 -0.408", "O -1.491 -1.503 -1.301", "H -1.521 0.209 -1.415", "H 1.784 0.897 -0.666", "H -0.231 -0.851 1.642", "H -0.272 -2.035 2.650", "H 1.421 -0.783 -0.077", "H 2.922 -0.734 0.393", "H -2.256 -1.830 -0.801", "H -0.809 -1.250 -0.597"], "intermediate 2": ["O -1.585 1.206 -0.623", "Si -0.363 2.198 -0.335", "O 1.100 1.743 -0.793", "F -0.378 2.599 1.223", "H 0.348 -2.115 0.210", "F -0.658 3.602 -1.057", "O -0.451 -0.721 2.170", "O 2.147 -0.582 -0.366", "O -1.209 -1.221 -1.426", "H -1.446 0.251 -0.942", "H 1.494 0.826 -0.600", "H -0.138 -1.289 1.408", "H -0.414 -1.310 2.938", "H 1.410 -1.245 -0.113", "H 2.735 -0.560 0.406", "H -2.023 -1.744 -1.357", "H -0.569 -1.636 -0.743"], "saddle 3": ["O -1.606 1.221 -0.596", "Si -0.339 2.179 -0.340", "O 1.092 1.674 -0.805", "F -0.346 2.599 1.218", "H 0.538 -2.027 0.161", "F -0.638 3.587 -1.064", "O -0.492 -0.720 2.166", "O 2.134 -0.520 -0.360", "O -1.231 -1.235 -1.442", "H -1.479 0.278 -0.925", "H 1.533 0.714 -0.584", "H -0.097 -1.228 1.416", "H -0.477 -1.342 2.908", "H 1.282 -1.332 -0.072", "H 2.684 -0.456 0.437", "H -2.016 -1.787 -1.298", "H -0.541 -1.604 -0.822"], "the products' complex": ["O -0.847 -1.667 -1.658", "Si -0.464 -0.543 -0.476", "O 0.582 0.735 -0.811", "F -1.832 0.437 -0.928", "H -0.926 1.140 -4.185", "F 0.866 -1.487 -0.016", "O -1.082 -0.699 1.086", "O 2.216 1.358 1.401", "O 0.675 -0.260 3.146", "H 1.703 1.178 0.584", "H 0.125 1.529 -1.123", "H 0.024 -0.478 2.434", "H 1.759 0.813 2.078", "H -1.632 -1.426 -2.169", "H -0.362 0.697 -3.929", "H 1.113 -1.100 3.347", "H -1.917 -0.227 1.221"], "saddle 4": ["O 1.476 0.698 -1.338", "Si 1.647 -0.874 -0.944", "O 1.658 -1.413 0.598", "F 3.274 -0.966 -1.202", "H -0.316 -0.871 -0.835", "F 1.268 -1.963 -2.095", "O -0.746 2.136 -0.884", "O -0.837 -1.107 1.353", "O -1.647 1.392 1.579", "H 0.607 1.159 -1.188", "H 0.769 -1.414 1.055", "H -1.094 1.896 0.015", "H -1.470 1.926 -1.494", "H -0.620 -0.978 0.069", "H -1.459 -1.845 1.441", "H -1.375 0.423 1.576", "H -1.135 1.801 2.293"]}, "run_times": ["search by a learned potential (OrbMol-v2) plus a model of solvation, 2 runs (10 to 17 atoms): 170 to 872 s each on 16 vCPUs (AMD EPYC, Intel Xeon).", "convergence of saddles, with the descents to their ends, by B3LYP-D4 in C-PCM water, in PySCF, 4 runs (17 atoms): 454 to 674 s each on 4 vCPUs (AMD EPYC).", "relaxation of the lowest candidates by B3LYP-D4 in C-PCM water, in PySCF, 9 runs (2 to 17 atoms): 12 to 307 s each on 4 vCPUs (AMD EPYC, Intel Xeon).", "vibrations by B3LYP-D4 in C-PCM water, in PySCF, 8 runs (17 atoms): 131 to 211 s each on 16 vCPUs (AMD EPYC, Intel Xeon).", "search by a learned potential (OrbMol-v2) plus a model of solvation, 4 runs (2 to 7 atoms): 11 to 138 s each on 4 vCPUs (AMD EPYC).", "vibrations by B3LYP-D4 in C-PCM water, in PySCF, 5 runs (2 to 10 atoms): 4 to 75 s each on 4 vCPUs (AMD EPYC, Intel Xeon).", "def2-TZVPD single points in PySCF, in four functionals in SMD water, and in ωB97M-V also in C-PCM and a vacuum, 13 runs (2 to 17 atoms): 5 to 354 s each on 4 vCPUs (AMD EPYC, Intel Xeon)."]}